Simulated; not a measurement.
{"film": "amorphous In–Ga oxide (In:Ga = 1:2)", "defect": "two H in an oxygen vacancy", "method": "Plane-wave PAW DFT in VASP 6.6.1, with the potentials In_d, Ga_d_GW, Zn, O and H, at 450 eV, in a periodic amorphous cell of about 72 metal atoms, made self-consistent at the one k-point (¼, ¼, ¼). Each run begins with a rough one in PBEsol, which in a charged cell gives a BRMIX warning, as it starts from neutral atoms. Every run is a single point at a structure that r²SCAN relaxed in our DFT code, in a cell that a learned potential had quenched. A defect's structure is a minimum from a search about one site. It needn't be the lowest there, nor its charge the stable one. The cell has one defect for about 100 O, and a uniform background cancels any charge. Its O are matched to the perfect film's by the least movement, which also names any vacant site, and a distance from the defect is from the nearest of that site and its H. r²SCAN and LAK are meta-GGAs, and HSE06 is a screened hybrid. A quadrupole coupling, as NMR sees it, is C_Q = eQV_zz/h, where V_zz is the largest principal value in size of the electric field gradient at the nucleus, with the atoms at rest and no spin. η is that tensor's asymmetry, from 0 to 1, and near 1 the sign of C_Q means little. Q is 2.85783 for ²H, −25.58 for ¹⁷O, 772 for ¹¹⁵In, 107 for ⁷¹Ga and 122 for ⁶⁷Zn, in mb (Pyykkö, Mol. Phys. 116, 1328, 2018), the last good to 8%. The cores are frozen, so their polarisation is left out. The atoms described are any H, any hydroxyl's O, the nearest metal to any H on metal and, where electrons are trapped, the nearby metal or pair of metals whose spheres gain most s electrons in r²SCAN. Beside an H, those must also match the metals that hold the electrons in our DFT code. If that leaves no O or no metal, the most changed one is added, which is that within 4 Å whose 1s level the defect moves most, up or down. In, Ga and Zn count as bonded to O within 2.65, 2.35 and 2.5 Å, and to H within 2.45, 2.2 and 2.25, and H to O within 1.3.", "film's_making": "The film is modelled by 8 cubic, periodic and stoichiometric cells of 180 atoms, with no surface and no hydrogen of their own. A learned potential cooled each from a melt, at 10 K/ps from 1,900 to 700 K, at no pressure. r²SCAN relaxed the cells to zero pressure, though a cube keeps a shear stress of about 1 GPa, and aged them: it put a vacancy (neutral, and +2) or a proton at each O, or a hydride beside each metal atom, relaxed, undid that and relaxed again, and kept any form that was over 0.04 eV lower with no O–O or metal–metal bond. A wider search can still find lower ones. A sputtered or ALD film isn't made so, and its structure may differ.", "known_errors": "Against PySCF's r²SCAN with all electrons in 11 small molecules, the gradients at In, Ga and Zn were on average 10 to 12% too small with the usual potentials, and 2 to 4% with semicore ones, which free the next s and p shells. With either they were about 4% too small at O, and 3% too large at H. In four cells of amorphous InGaZnO₄, semicore potentials raised In's by 10%, Ga's by 9% and Zn's by 4%. No value here is corrected for that. In five defects' cells with the usual potentials, a cutoff of 600 eV or four k-points moved an element's in r²SCAN by under 1% on average. No larger cell was tried, and no second code has repeated a film.", "lab_check": "Against seven measured couplings of Zn, Ga and O in crystalline oxides and hydroxides, r²SCAN's median miss was 20%, which misses our bar of 15%, LAK's 20% and HSE06's 18%. r²SCAN's were 20 to 26% too small at three Ga, 43% at the one Zn, and up to 17% too large at three O. With semicore potentials, which we tried afterwards, its median miss was 18%. We found none at In or H, or in a film.", "series": "Quadrupole couplings: pairs of H in oxygen vacancies in amorphous In–Ga oxide (In:Ga = 1:2)", "cell": {"name": "cell 5, site 73", "atoms_with_no_defect": "In24 Ga48 O108", "side_Å": 13.04, "film's_density_g/cm³": 5.82}, "charge": "+2", "hydrogen_is": "one H on metal and a hydroxyl", "metals_about_the_vacant_site_in_the_perfect_film": "In2Ga", "atoms_within_4_Å_of_the_defect_or_described_below,_by_their_numbers_in_this_cell,_xyz_in_Å": "the vacant site: 0.10 -1.08 0.46; H 179: 0.00 0.00 0.00; H 180: -2.05 -2.33 0.35; O 137: -2.06 -2.71 1.26; Ga 40: -0.34 -0.70 -1.31; O 96: 0.95 -1.29 1.72; O 113: -1.68 -2.09 -1.21; In 1: -0.98 -0.66 2.42; Ga 61: -2.82 -4.44 1.01; O 95: -1.25 1.28 1.56; In 4: 1.30 -3.14 0.85; O 116: -3.11 0.03 0.02; O 129: 2.08 1.00 -1.35; Ga 31: -2.16 1.62 -0.09; Ga 50: -3.20 -0.90 -1.65; O 103: -1.73 0.38 -2.08; O 98: 0.93 -1.63 -2.21; Ga 42: -0.87 -3.54 -2.02; Ga 29: 0.82 2.39 -1.45; O 110: -4.26 -4.22 -0.14; In 6: 2.68 1.08 0.69; O 154: -0.89 2.76 -0.82; Ga 71: -3.49 -2.42 3.00; O 142: -4.84 -1.90 1.73; O 146: 1.49 2.85 0.56; O 109: -3.00 -0.51 2.91; O 118: -4.89 -1.60 -1.17; O 119: 0.64 -4.03 -0.98; Ga 32: -5.35 -2.76 0.17; O 155: 3.05 -2.64 -0.10; Ga 43: -4.48 -0.07 1.30; Ga 48: 1.84 -0.82 3.43; O 83: -3.50 -4.43 2.74; In 2: -0.05 2.89 1.98; O 157: 0.22 -4.43 2.02; O 87: -2.03 -4.95 -2.06; O 75: -1.66 -2.68 3.92; O 156: -1.95 -5.97 0.68; O 166: 2.27 0.95 2.75; O 139: 0.21 -0.28 4.11", "about_this_form": ["The film doesn't go back once this defect is undone, so its changes include a lasting rearrangement."], "nuclei": [{"nucleus": "²H of atom 179", "is": "an H on metal", "neighbours_(and_how_many_O_each_metal_has)": "Ga at 1.53 Å (3 O); nearest O at 2.35 and 2.37 Å", "C_Q_MHz": {"r²SCAN": 0.082, "LAK": 0.085, "HSE06": 0.083}, "η": {"r²SCAN": 0.08, "LAK": 0.07, "HSE06": 0.08}}, {"nucleus": "²H of atom 180", "is": "a hydroxyl's H", "neighbours_(and_how_many_O_each_metal_has)": "nearest O at 0.994 and 1.62 Å; its O has Ga at 1.91 Å (4 O), Ga at 2.27 Å (6 O), In at 2.59 Å (6 O)", "C_Q_MHz": {"r²SCAN": 0.206, "LAK": 0.204, "HSE06": 0.207}, "η": {"r²SCAN": 0.1, "LAK": 0.1, "HSE06": 0.1}}, {"nucleus": "¹⁷O of atom 137", "is": "a hydroxyl's O", "neighbours_(and_how_many_O_each_metal_has)": "Ga at 1.91 Å (4 O), Ga at 2.27 Å (6 O), In at 2.59 Å (6 O); H at 0.994 Å", "from_the_defect_Å": 0.99, "in_the_perfect_film": "Ga at 1.86 Å (4 O), Ga at 1.87 Å (4 O), In at 2.29 Å (5 O)", "moved_from_there_Å": 0.68, "in_the_perfect_film_in_r²SCAN": {"C_Q_MHz": 6.5, "η": 0.3}, "C_Q_MHz": {"r²SCAN": 5.4, "LAK": 5.32, "HSE06": 5.53}, "η": {"r²SCAN": 0.51, "LAK": 0.58, "HSE06": 0.5}}, {"nucleus": "⁷¹Ga of atom 40", "is": "the nearest metal to an H on metal", "neighbours": "O at 1.80, 1.92 and 1.93 Å; H at 1.53 Å; nearest metal Ga at 2.89 Å", "from_the_defect_Å": 1.53, "in_the_perfect_film": "O at 1.79, 1.83, 1.90 and 1.92 Å; nearest metal Ga at 2.88 Å", "moved_from_there_Å": 0.27, "in_the_perfect_film_in_r²SCAN": {"C_Q_MHz": 21.0, "η": 0.52}, "C_Q_MHz": {"r²SCAN": 34.8, "LAK": 35.0, "HSE06": 35.6}, "η": {"r²SCAN": 0.88, "LAK": 0.88, "HSE06": 0.87}}], "other_atoms_within_4_Å": {"columns": "the atom (and its neighbours), its distance from the defect in Å, C_Q in MHz in the perfect film in r²SCAN, the same here in r²SCAN, LAK and HSE06, and η here in r²SCAN", "rows": ["O 96 (In2Ga, was InGa2) 1.54 3.72 4.97 4.74 5.12 0.12", "O 113 (Ga3) 1.62 4.93 3.52 3.37 3.63 0.74", "In 1 (6 O, was 5 O) 2.28 -255 -281 -279 -298 0.45", "Ga 61 (4 O) 2.35 -13.6 -16.5 -16.6 -17.3 0.94", "O 95 (In2Ga) 2.37 4.27 5.02 4.79 5.23 0.29", "In 4 (4 O, was 5 O) 2.41 178 436 429 459 0.42", "O 116 (Ga3) 2.60 3.29 4.74 4.46 4.93 0.31", "O 129 (InGa2) 2.67 5.52 5.63 5.39 5.78 0.41", "Ga 31 (4 O, was 5 O) 2.70 22.1 28.7 29.0 -29.6 0.99", "Ga 50 (5 O) 2.72 24.9 24.6 25.0 25.2 0.07", "O 103 (Ga3, was Ga4) 2.73 -3.10 3.07 2.96 3.16 0.31", "O 98 (In2Ga) 2.84 5.81 5.54 5.25 5.72 0.60", "Ga 42 (4 O) 2.91 -8.0 8.1 7.9 8.3 0.74", "Ga 29 (5 O) 2.91 20.6 19.3 19.6 20.0 1.00", "O 110 (InGa2) 2.96 6.15 5.65 5.25 5.88 0.28", "In 6 (5 O) 2.97 327 290 286 303 0.41", "O 154 (Ga3) 3.01 4.13 4.90 4.66 5.00 0.73", "Ga 71 (6 O, was 4 O) 3.02 -18.3 -11.0 -11.0 -11.3 0.94", "O 142 (Ga3) 3.14 5.81 5.44 5.10 5.61 0.15", "O 146 (In3Ga) 3.26 2.55 2.74 2.59 2.88 0.63", "O 109 (InGa3, was InGa2) 3.28 4.00 4.16 3.92 4.33 0.37", "O 118 (Ga3) 3.31 6.51 6.45 6.17 6.59 0.26", "O 119 (In2Ga2, was InGa2) 3.33 4.91 4.22 4.01 4.39 0.30", "Ga 32 (4 O) 3.33 -11.9 3.1 3.2 3.3 0.77", "O 155 (In2Ga) 3.38 4.99 6.45 6.03 6.70 0.12", "Ga 43 (5 O, was 4 O) 3.45 12.2 -12.1 -12.2 -12.5 0.70", "Ga 48 (5 O) 3.46 -7.9 14.7 14.7 15.1 0.44", "O 83 (Ga3, was InGa2) 3.50 4.06 4.73 4.43 4.91 0.76", "In 2 (5 O) 3.50 -89 68 68 72 0.83", "O 157 (In2Ga) 3.51 6.05 6.28 5.88 6.50 0.15", "O 87 (InGa2) 3.56 6.12 5.43 5.09 5.66 0.32", "O 75 (InGa3, was Ga3) 3.61 5.61 -5.42 -5.23 -5.54 0.70", "O 156 (In2Ga) 3.66 5.45 5.65 5.25 5.87 0.51", "O 166 (InGa2) 3.69 5.85 5.85 5.49 6.07 0.43", "O 139 (In2Ga) 3.74 5.89 4.92 4.55 5.14 0.21"]}, "run_times": ["r²SCAN ground state, with core levels and field gradients, in VASP, 2 runs (180 to 181 atoms): 662 to 721 s each on 16 vCPUs (Intel Xeon).", "LAK ground state, with core levels and field gradients, in VASP (181 atoms): 869 s on 16 vCPUs (AMD EPYC).", "HSE06 ground state, with core levels and field gradients, in VASP (181 atoms): 3,047 s on 16 vCPUs (Intel Xeon)."]}